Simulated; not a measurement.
{"formula": "C3H7N2O4PS", "space_group": "P2_1/c", "property": "relaxed structure and formation energy", "method": {"name": "r²SCAN+rVV10", "program": "dft", "known_error": "On molecular and organic crystals with hydrogen in our tests, none with a Hubbard U, it put 14 formation energies 0.1 eV per atom below their measured enthalpies, and made volumes 5% too small, on average. Its competing phases and elements may have used any of our builds. Put on one zero, their energies agreed within 0.13 meV per atom in nine of ten, but about one magnetic run in fifty ended in another state."}, "notes": ["The hull is built from a list of measured and predicted phases of these elements, in the same method. Most of those were relaxed by a learned potential and then loosely by DFT, which in a few left the potential's cell as it was.", "The formation energy leaves out zero-point energy, which matters with so much hydrogen, and in our tests those of compounds rich in N–H bonds lay 0.06 to 0.19 eV per atom below their measured enthalpies.", "The cohesive energy is relative to free atoms, and not to free molecules.", "An organic compound can lie far above the hull and still keep, since its bonds change only over high barriers.", "The groups are judged by their atoms' distances, and leave out bonds to metals.", "A label such as C1 counts that element's sites, in the structure's order.", "Our list of phases has no other structure of this formula, so none was compared.", "In a crystal of molecules, the gap in r²SCAN+rVV10 was typically 35 to 45% narrower than by G₀W₀ in our tests."], "values": {"formation_energy_eV_per_atom": -0.779, "energy_above_hull_meV_per_atom": 124, "cohesive_energy_eV_per_atom": 4.51, "band_gap_eV": 3.9, "gap_is_direct": true, "least_direct_gap_eV": 3.9, "density_g_per_cm3": 1.73, "volume_Å3_per_atom": 10.54, "magnetic_order": "none", "covalent_groups_of_non_metals_per_formula_unit": {"C3H5N2S": 1, "H2PO4": 1}, "dimensions_of_bonding": 0, "is_polar": false, "nearest_neighbours_Å": {"H–O": 1.01, "H–N": 1.02, "C–H": 1.08, "C–N": 1.32, "P–O": 1.51, "C–S": 1.73}, "neighbours": {"C1": "1 H at 1.08 Å, 1 C at 1.34 Å and 1 N at 1.38 Å (C–C–N 113°)", "C2": "1 H at 1.08 Å, 1 C at 1.34 Å and 1 S at 1.74 Å (C–C–S 111°)", "C3": "2 N at 1.32 and 1.34 Å (124° apart) and 1 S at 1.73 Å", "H1 and H2": "1 C at 1.08 Å", "H3": "1 O at 1.01 Å, facing 1 O at 1.59 Å (O–H···O 177°)", "H4 and H6": "1 N at 1.03 to 1.04 Å, facing 1 O at 1.72 to 1.73 Å (N–H···O 169 to 178°)", "H5": "1 O at 1.03 Å, facing 1 O at 1.47 Å (O–H···O 177°)", "H7": "1 N at 1.02 Å, facing 1 O at 1.91 Å (N–H···O 161°)", "P": "4 O (2 at 1.51 and 2 at 1.58 Å)", "O1 and O3": "1 H at 1.01 to 1.03 Å and 1 P at 1.58 Å", "O2": "1 P at 1.51 Å", "O4": "1 H at 1.47 Å (bonded to another atom) and 1 P at 1.51 Å", "N1": "1 H at 1.04 Å and 2 C at 1.34 and 1.38 Å (C–N–C 114°)", "N2": "2 H at 1.02 and 1.03 Å (117° apart) and 1 C at 1.32 Å", "S": "2 C at 1.73 and 1.74 Å (91° apart)"}, "lowest_mixture_of_other_formulas": [{"formula": "NH4H2PO4", "space_group": "Fdd2", "share_of_atoms": 0.444, "formation_energy_eV_per_atom": -1.296, "structure_is_from": "the Materials Project"}, {"formula": "(NH4)2HPO4", "space_group": "P2_1/c", "share_of_atoms": 0.296, "formation_energy_eV_per_atom": -1.097, "structure_is_from": "the Materials Project"}, {"formula": "C", "share_of_atoms": 0.167}, {"formula": "S", "share_of_atoms": 0.056}, {"formula": "N2", "space_group": "P4_2/mnm", "share_of_atoms": 0.037, "formation_energy_eV_per_atom": -0.047, "structure_is_from": "the Materials Project"}], "energy_above_that_mixture_meV_per_atom": 124}, "measured": ["Measured at 120 K: a = 9.758 Å, b = 9.883 Å, c = 8.279 Å and β = 90.68° (Matulková et al., Acta Crystallographica E, 2011; COD 2232791). The relaxed volume is 4.9% smaller. In the measured cell, the relaxed fractional coordinates put the farthest atom 0.39 Å from its measured place.", "Measured: volume 11.09 Å³/atom (120 K, diffraction)."], "structure": {"cell": {"a": 9.572, "b": 9.753, "c": 8.143, "beta": 92.87}, "sites": [["C", "4e", 0.1389, 0.2651, 0.0007], ["C", "4e", 0.1816, 0.1068, 0.4686], ["C", "4e", 0.3308, 0.2138, 0.8561], ["H", "4e", 0.0504, 0.2351, 0.0696], ["H", "4e", 0.138, 0.0107, 0.5062], ["H", "4e", 0.1486, 0.67, 0.6589], ["H", "4e", 0.206, 0.0606, 0.9533], ["H", "4e", 0.3424, 0.6673, 0.0538], ["H", "4e", 0.3986, 0.0335, 0.7689], ["H", "4e", 0.4969, 0.1765, 0.7161], ["P", "4e", 0.2478, 0.7981, 0.8531], ["O", "4e", 0.1259, 0.7107, 0.7683], ["O", "4e", 0.1859, 0.6134, 0.483], ["O", "4e", 0.3562, 0.6927, 0.9333], ["O", "4e", 0.326, 0.6248, 0.2249], ["N", "4e", 0.2225, 0.1652, 0.9367], ["N", "4e", 0.4243, 0.1351, 0.7881], ["S", "4e", 0.3314, 0.1091, 0.3564]], "relaxed_in": "r²SCAN+rVV10", "before_relaxation": {"source": "a measured one from the Crystallography Open Database", "space_group": "P2_1/c", "cell": {"a": 9.758, "b": 9.883, "c": 8.279, "beta": 90.68}, "sites": [["C", "4e", 0.1425, 0.2477, 0.0086], ["C", "4e", 0.1857, 0.1271, 0.4794], ["C", "4e", 0.3356, 0.1976, 0.8674], ["H", "4e", 0.0633, 0.2284, 0.0657], ["H", "4e", 0.1409, 0.0492, 0.5132], ["H", "4e", 0.1531, 0.6811, 0.6674], ["H", "4e", 0.2163, 0.0491, 0.9546], ["H", "4e", 0.3364, 0.6633, 0.0481], ["H", "4e", 0.4171, 0.0352, 0.7832], ["H", "4e", 0.4901, 0.1513, 0.746], ["P", "4e", 0.2519, 0.7855, 0.86], ["O", "4e", 0.1297, 0.7158, 0.7693], ["O", "4e", 0.194, 0.6228, 0.4873], ["O", "4e", 0.336, 0.6678, 0.9395], ["O", "4e", 0.3454, 0.6466, 0.2409], ["N", "4e", 0.2273, 0.1487, 0.9451], ["N", "4e", 0.4293, 0.1216, 0.7991], ["S", "4e", 0.3369, 0.1278, 0.3699]]}}, "notes_on_the_results": {"notes": ["DFT reaches this structure both by itself and after a learned potential has taken the relaxation's first steps. No distortion of lower symmetry was looked for, except any that an order of spins or orbitals brings, so the crystal may be unstable against one.", "The strongest bonds, judged by their lengths, form separate C₃H₅N₂S and H₂PO₄ groups, and the shortest contact between those is H–O at 1.47 Å. That joins two of one kind of part, and not parts of different kinds. Between atoms other than H it is O–O at 2.50 Å.", "The formation energy is relative to graphite, H₂ molecules, black P (measured enthalpies usually start from red P or else from white P, which lies higher), O₂ molecules, N₂ molecules and orthorhombic S₈.", "The relaxed crystal is itself among the listed phases, and the Materials Project or the COD lists a sample in its space group.", "No moments survive from a start with parallel spins.", "The band gap is direct, at a point near k = (0.33, 0, −0.25). Here k is in the reciprocal axes of the conventional cell."]}, "run_times": {"relaxation_and_ground_state": ["The learned potential PET-MAD, first guess at the structure, which DFT may not use (72 atoms): 25 s on 4 vCPUs (AMD EPYC).", "r²SCAN+rVV10 single point, 2 runs (72 atoms, spin-polarised): 22 s (16 k-points) and 32 s (12 k-points) on 16 vCPUs (Intel Xeon).", "r²SCAN+rVV10 relaxation, 6 runs (72 atoms): from 8 s (16 k-points, 2 steps) to 94 s (16 k-points, 18 steps) on 16 vCPUs, summing to 3.4 min.", "r²SCAN+rVV10 single point with band energies, 2 runs (72 atoms, 16 k-points): 18 s (bands at 27 k-points) and 21 s (bands at 61 k-points) on 16 vCPUs.", "Together these used 81 vCPU-minutes."]}}